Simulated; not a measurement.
{"material": "amorphous SiO₂/largely crystalline HfO₂ with an oxide layer of 75% Ta and 25% Mo", "family": "dipole layers between amorphous silica and largely crystalline hafnia", "design": {"dopant": "Mo", "codopant": "Ta", "share": 75}, "added_cations_1e14_per_cm2": {"Mo": 1.81, "Ta": 5.44}, "method": "Learned potentials made this structure. NEP89 quenched the two films, and PET-MAD relaxed them, and then, with every mass set to 25 u, melted the middle of the stack at 5000 K, held it at 3200 K for 4.5 ps, cooled it to 1400 K in 9 ps and then to 100 K, and relaxed it. r²SCAN at 500 eV (PAW, Γ point, dipole correction) then relaxed it for up to 12 steps, towards 0.12 eV/Å. Atoms tagged 0 stayed where the potentials put them, and those tagged 2 moved as one body. The undoped stacks' and crystalline oxides' values were calculated beforehand in the DFT code, with the same PAW files. A threshold shift is the vacuum step of a blank, which is the same stack with a layer of HfO₂, less this stack's.", "check_against_measurements": "This method missed its check: for six elements, differences between mean shifts were 0.32 V off, where 0.25 was allowed and predicting no change gives 0.44. That supports a large change's direction, and not its size. The other quantities are unchecked. No measured shift was compared for Mo.", "limits": "There is no silicon channel, gate metal or fixed charge, and the layer was put at the interface by hand. The potentials have no explicit long-range electrostatics. PET-MAD's energies favour large dipoles more than r²SCAN's do, so it probably exaggerates differences between layers. The slab's free faces can set its gap. The melt's height is fixed by an assumed volume for each oxide, which the added thickness mostly repeats.", "note": "This is one small glass. Its step scatters from glass to glass by 0.6 to 1.2 V, depending on the layer, so only the mean of many is a prediction. A state's shares are as the DFT code divides it among the atoms, and another division would give other shares.", "zero_of_the_shifts": "The blank only adds HfO₂ to HfO₂, which should shift nothing, yet its vacuum step lies 0.26 ± 0.05 V from that of the stack with no layer, for an unknown cause. So the zero of these shifts is unsure by about that much, and those from the blank were mostly more negative than the measured ones.", "threshold_shift_of_all_cells_V": {"mean": -0.332, "standard_error": 0.071, "cells": 123, "mean_from_the_stack_with_no_layer": -0.061}, "r2SCAN": {"vacuum_step_hafnia_less_silica_eV": -0.682, "slab_gap_eV": 2.438, "highest_filled_state_shares": {"Si": 0.0, "O": 0.94, "Hf": 0.06, "Mo": 0.0, "Ta": 0.0}, "lowest_empty_state_shares": {"Si": 0.0, "O": 0.39, "Hf": 0.02, "Mo": 0.5, "Ta": 0.09}, "threshold_shift_V": -0.479, "largest_force_left_eV_per_angstrom": 0.406, "dopants": {"Mo": {"effective_coordination_number": 3.96, "oxygen_bond_angstrom": 1.785, "share_of_its_oxygens_on_Si": 0.0, "share_of_its_oxygens_on_Hf": 0.38}, "Ta": {"effective_coordination_number": 5.18, "oxygen_bond_angstrom": 1.944, "share_of_its_oxygens_on_Si": 0.21, "share_of_its_oxygens_on_Hf": 0.61}}, "Si_O_Si_bridges": 45, "oxygens_on_one_Si": 6, "O_O_bonds": 0}, "structure_from_the_learned_potentials": {"cell_angstrom": [10.5, 10.5, 31.0], "elements": "Si Si O O Si O Si O Si Si O O O O O O Si O O Si O O Si O O O O O Si O O O O Si O O Si Si O O Si O Si Si O O Si Si O O O O O O Si O O O O O O O Si O O Si O Si Si O O Si O O O O O O Hf O Hf O O O Hf O O O O O O O Hf O O Hf O O O Hf O Hf Hf Hf Hf O Hf O Hf Hf O Hf O O O O O Hf O O Hf Hf O O Hf Hf O O O O O O O O O Hf Hf O O O Hf O Hf Hf O O Mo O O O Mo O O O O Ta O O O O Ta O O O O Ta Ta O Ta O O O Ta", "tags": "01010000111000011101111001001111111001100001110001010110001110011110111022211112211121111122122211112122122121122121211221212111121112221121111211111111111111111111111111111", "positions_angstrom": [[4.026, 0.804, 6.461], [8.325, 4.297, 13.37], [7.85, 9.579, 5.615], [7.781, 6.553, 10.212], [6.425, 9.243, 6.373], [7.815, 1.216, 8.829], [9.622, 6.257, 6.29], [5.628, 2.714, 9.108], [4.1, 0.914, 13.061], [2.718, 2.484, 11.004], [1.518, 5.493, 11.878], [0.784, 2.546, 5.77], [5.471, 4.987, 5.821], [0.204, 5.222, 5.59], [9.85, 6.064, 7.909], [1.88, 10.052, 21.01], [7.162, 2.509, 9.559], [1.69, 10.014, 9.873], [6.724, 6.075, 7.882], [7.046, 5.438, 9.312], [10.318, 4.593, 10.117], [3.578, 3.781, 10.579], [10.478, 5.049, 11.674], [9.876, 7.841, 5.943], [8.093, 5.905, 5.781], [4.405, 9.86, 13.293], [2.8, 4.302, 5.709], [1.184, 4.244, 7.783], [8.112, 6.665, 11.789], [7.142, 2.265, 11.156], [1.763, 6.163, 9.36], [2.091, 1.992, 9.609], [7.71, 2.82, 13.603], [4.672, 4.005, 9.41], [5.611, 5.167, 10.017], [3.598, 0.368, 7.994], [8.024, 10.09, 8.738], [1.935, 6.722, 10.884], [3.263, 7.389, 11.596], [4.524, 2.376, 6.305], [1.084, 0.961, 6.073], [5.212, 10.276, 5.989], [9.383, 9.387, 6.185], [8.417, 9.607, 11.771], [9.75, 3.99, 12.641], [3.672, 1.293, 11.549], [1.238, 4.073, 6.171], [2.177, 0.593, 8.783], [4.113, 4.438, 7.962], [2.908, 1.475, 14.083], [6.049, 7.687, 5.974], [1.726, 7.51, 14.074], [2.629, 0.649, 5.592], [7.979, 9.543, 10.227], [7.008, 1.712, 12.663], [6.734, 9.429, 7.975], [9.28, 9.691, 7.79], [1.032, 0.646, 7.661], [7.818, 3.977, 9.215], [1.667, 2.809, 12.227], [0.832, 7.899, 10.896], [10.432, 10.447, 5.492], [4.257, 4.004, 6.404], [5.514, 1.668, 13.29], [7.412, 5.379, 12.529], [0.963, 9.457, 11.208], [10.004, 9.972, 11.696], [0.467, 5.274, 8.803], [1.842, 2.768, 13.858], [7.901, 8.172, 12.363], [1.957, 9.701, 12.46], [6.55, 6.152, 6.288], [5.566, 9.656, 24.696], [8.031, 8.236, 23.354], [3.016, 9.779, 24.81], [8.383, 4.941, 14.845], [6.687, 8.056, 19.56], [0.216, 0.975, 22.689], [4.747, 4.657, 20.882], [0.039, 9.807, 24.853], [9.867, 1.232, 24.5], [2.722, 9.284, 15.425], [0.293, 8.217, 22.846], [4.175, 6.306, 21.76], [9.634, 4.57, 24.367], [4.051, 10.332, 18.142], [5.642, 3.94, 15.419], [6.701, 0.515, 18.91], [9.236, 7.541, 19.753], [0.322, 4.62, 22.654], [3.127, 6.437, 24.737], [8.055, 4.384, 23.183], [6.104, 1.36, 20.714], [0.631, 2.896, 24.646], [8.5, 6.262, 24.828], [6.787, 9.841, 23.127], [6.771, 6.049, 21.301], [7.438, 5.015, 18.062], [5.478, 4.239, 22.769], [3.056, 6.033, 18.502], [5.595, 1.18, 22.891], [6.193, 0.689, 16.989], [4.27, 8.119, 24.248], [1.96, 2.892, 23.121], [0.308, 1.192, 20.375], [2.783, 8.146, 22.834], [1.672, 9.842, 23.203], [2.878, 4.613, 19.944], [4.322, 0.932, 24.501], [0.879, 8.0, 19.849], [4.484, 1.498, 16.283], [9.692, 7.911, 24.405], [0.44, 6.322, 24.709], [4.762, 9.883, 20.723], [2.861, 4.684, 22.893], [5.014, 6.009, 19.352], [5.848, 1.623, 25.508], [8.442, 3.079, 18.908], [2.22, 2.426, 16.746], [8.718, 2.842, 25.209], [6.996, 6.211, 23.31], [0.73, 4.655, 20.405], [8.106, 0.752, 23.779], [1.363, 8.844, 17.548], [4.39, 4.82, 24.402], [4.888, 7.769, 20.631], [9.197, 3.627, 16.798], [10.045, 8.608, 15.489], [9.36, 1.244, 17.653], [3.547, 2.896, 24.571], [10.148, 9.777, 19.94], [1.363, 2.783, 21.119], [6.56, 3.213, 20.149], [5.619, 6.648, 24.684], [2.8, 1.028, 22.979], [1.754, 6.346, 23.139], [7.748, 6.246, 19.638], [1.105, 6.532, 21.192], [6.079, 4.175, 25.188], [0.244, 3.04, 18.75], [2.579, 0.327, 16.831], [5.563, 8.234, 22.563], [8.176, 9.449, 19.618], [6.908, 2.689, 24.269], [0.556, 0.58, 16.108], [7.757, 0.457, 15.605], [5.282, 7.593, 15.89], [1.736, 0.776, 18.766], [1.416, 6.403, 16.38], [4.003, 7.3, 17.026], [1.248, 8.02, 15.882], [9.172, 4.709, 19.99], [8.903, 1.741, 20.305], [3.695, 4.606, 17.186], [1.052, 6.165, 18.838], [3.143, 8.395, 13.231], [6.544, 6.392, 16.122], [3.018, 7.885, 19.624], [7.695, 0.244, 12.664], [0.538, 2.803, 14.807], [3.326, 0.262, 19.877], [8.361, 9.228, 17.608], [7.358, 10.292, 21.26], [6.95, 2.617, 17.224], [5.818, 9.25, 16.18], [7.308, 4.349, 16.3], [3.886, 3.365, 15.898], [4.594, 7.383, 14.248], [0.228, 2.469, 16.816], [9.674, 6.407, 12.006], [4.152, 1.893, 20.301], [2.848, 3.953, 14.424], [9.251, 10.227, 16.374]]}, "structure_after_r2SCAN": {"cell_angstrom": [10.5, 10.5, 31.0], "elements": "Si Si O O Si O Si O Si Si O O O O O O Si O O Si O O Si O O O O O Si O O O O Si O O Si Si O O Si O Si Si O O Si Si O O O O O O Si O O O O O O O Si O O Si O Si Si O O Si O O O O O O Hf O Hf O O O Hf O O O O O O O Hf O O Hf O O O Hf O Hf Hf Hf Hf O Hf O Hf Hf O Hf O O O O O Hf O O Hf Hf O O Hf Hf O O O O O O O O O Hf Hf O O O Hf O Hf Hf O O Mo O O O Mo O O O O Ta O O O O Ta O O O O Ta Ta O Ta O O O Ta", "tags": "01010000111000011101111001001111111001100001110001010110001110011110111022211112211121111122122211112122122121122121211221212111121112221121111211111111111111111111111111111", "positions_angstrom": [[4.026, 0.804, 6.461], [8.584, 4.168, 13.44], [7.85, 9.579, 5.615], [7.862, 6.451, 10.279], [6.425, 9.243, 6.373], [7.815, 1.216, 8.829], [9.622, 6.257, 6.29], [5.628, 2.714, 9.108], [4.372, 0.732, 12.848], [2.861, 2.405, 10.967], [1.676, 5.387, 11.797], [0.784, 2.546, 5.77], [5.471, 4.987, 5.821], [0.204, 5.222, 5.59], [9.85, 6.064, 7.909], [2.537, 9.126, 21.024], [7.181, 2.524, 9.525], [1.772, 10.025, 9.926], [6.724, 6.075, 7.882], [7.084, 5.433, 9.306], [10.339, 4.58, 10.116], [3.646, 3.754, 10.581], [10.624, 5.003, 11.667], [9.876, 7.841, 5.943], [8.093, 5.905, 5.781], [4.759, 9.682, 12.95], [2.8, 4.302, 5.709], [1.184, 4.244, 7.783], [8.26, 6.576, 11.844], [7.282, 2.316, 11.117], [1.821, 6.101, 9.302], [2.124, 1.998, 9.598], [7.987, 2.668, 13.56], [4.704, 4.02, 9.4], [5.65, 5.169, 10.013], [3.598, 0.368, 7.994], [8.024, 10.09, 8.738], [2.109, 6.624, 10.822], [3.469, 7.234, 11.493], [4.524, 2.376, 6.305], [1.084, 0.961, 6.073], [5.212, 10.276, 5.989], [9.383, 9.387, 6.185], [8.577, 9.516, 11.749], [9.996, 3.928, 12.673], [3.854, 1.186, 11.38], [1.238, 4.073, 6.171], [2.177, 0.593, 8.783], [4.113, 4.438, 7.962], [3.236, 1.197, 13.952], [6.049, 7.687, 5.974], [2.279, 6.969, 14.01], [2.629, 0.649, 5.592], [8.117, 9.502, 10.208], [7.213, 1.661, 12.581], [6.734, 9.429, 7.975], [9.28, 9.691, 7.79], [1.032, 0.646, 7.661], [7.834, 3.974, 9.13], [1.904, 2.673, 12.26], [1.014, 7.805, 10.854], [10.432, 10.447, 5.492], [4.257, 4.004, 6.404], [5.704, 1.593, 13.146], [7.648, 5.296, 12.676], [1.143, 9.338, 11.257], [10.174, 9.825, 11.744], [0.467, 5.274, 8.803], [2.212, 2.532, 13.854], [8.039, 8.1, 12.361], [2.163, 9.418, 12.516], [6.55, 6.152, 6.288], [6.27, 8.73, 24.694], [8.735, 7.31, 23.351], [3.72, 8.853, 24.807], [8.723, 4.622, 14.972], [7.326, 7.245, 19.576], [0.913, 0.058, 22.688], [5.342, 3.826, 20.881], [0.743, 8.881, 24.85], [10.571, 0.306, 24.497], [3.238, 8.901, 15.16], [0.983, 7.303, 22.818], [4.834, 5.466, 21.776], [10.338, 3.644, 24.364], [4.605, 9.796, 18.079], [6.137, 3.233, 15.404], [7.343, -0.249, 18.89], [9.894, 6.737, 19.798], [1.029, 3.693, 22.689], [3.831, 5.511, 24.735], [8.759, 3.458, 23.18], [6.68, 0.448, 20.734], [1.335, 1.97, 24.644], [9.204, 5.336, 24.825], [7.491, 8.915, 23.124], [7.442, 5.216, 21.315], [7.819, 4.396, 18.083], [6.168, 3.394, 22.746], [3.702, 5.312, 18.494], [6.299, 0.254, 22.888], [6.575, 0.03, 17.019], [4.974, 7.193, 24.245], [2.664, 1.966, 23.118], [0.918, 0.252, 20.547], [3.487, 7.22, 22.831], [2.376, 8.916, 23.201], [3.483, 3.822, 19.916], [5.026, 0.006, 24.498], [1.505, 7.148, 20.007], [4.954, 0.815, 16.104], [10.396, 6.985, 24.402], [1.144, 5.396, 24.706], [5.401, 9.106, 20.608], [3.565, 3.758, 22.89], [5.589, 5.237, 19.374], [6.552, 0.697, 25.506], [8.863, 2.263, 18.902], [2.74, 1.775, 16.635], [9.422, 1.916, 25.206], [7.7, 5.285, 23.308], [1.396, 3.75, 20.295], [8.81, -0.174, 23.776], [1.96, 8.354, 17.271], [5.094, 3.894, 24.399], [5.518, 6.968, 20.626], [9.559, 3.028, 16.788], [10.532, 8.304, 15.19], [9.868, 0.728, 17.629], [4.25, 1.97, 24.568], [10.756, 8.929, 20.011], [2.003, 1.913, 21.091], [7.145, 2.333, 20.156], [6.323, 5.722, 24.682], [3.504, 0.102, 22.976], [2.458, 5.42, 23.137], [8.436, 5.438, 19.674], [1.756, 5.586, 21.194], [6.782, 3.249, 25.186], [1.031, 2.634, 18.503], [3.037, -0.293, 16.745], [6.2, 7.423, 22.529], [8.8, 8.622, 19.571], [7.612, 1.763, 24.266], [1.033, 0.108, 16.069], [8.139, -0.212, 15.689], [5.534, 6.998, 15.769], [2.276, 0.065, 18.864], [1.199, 5.931, 16.193], [4.092, 6.569, 16.721], [1.6, 7.481, 15.679], [9.757, 3.864, 19.916], [9.648, 1.009, 20.238], [4.259, 3.864, 17.19], [1.72, 5.51, 18.777], [3.524, 8.209, 13.188], [6.679, 5.729, 16.088], [3.664, 7.133, 19.61], [7.872, 0.196, 12.58], [0.938, 2.504, 14.828], [3.894, -0.485, 19.854], [9.192, 8.516, 17.603], [8.028, 9.47, 21.252], [7.35, 1.941, 17.293], [6.227, 8.519, 16.342], [7.735, 3.725, 16.352], [4.354, 2.71, 15.803], [5.091, 7.125, 14.029], [0.716, 1.989, 16.762], [9.837, 6.367, 12.017], [4.735, 1.104, 20.398], [3.3, 3.602, 14.472], [9.752, 9.698, 16.345]]}, "run_times": ["melt and quench of 2 cells with the learned potential PET-MAD, 64 runs (173 atoms): 2,261 to 5,002 s each on 4 vCPUs (AMD EPYC, Intel Xeon).", "r²SCAN relaxation, 128 runs (173 atoms): 143 to 1,154 s each on 16 vCPUs (AMD EPYC, Intel Xeon).", "HSE06 single point, 4 runs (173 atoms): 465 to 1,065 s each on 16 vCPUs (AMD EPYC, Intel Xeon)."]}